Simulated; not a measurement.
{"title": "HF replacing H on (*O)₃SiH, on α-cristobalite SiO₂(101) with 4.9 Si–H per nm²", "sort": "exchange of an end group", "process": "chemical etching, by neutral molecules or atoms in a vacuum, with no ions, light or solvent", "equation": "(*O)₃SiH + HF(g) → (*O)₃SiF + H₂(g)", "notation": "A star marks an atom that is bound to the rest of the solid, a dot a dangling bond, and (g) one molecule or atom in the gas.", "surface": "α-cristobalite SiO₂(101) with 4.9 Si–H per nm².", "molecules": ["HF, hydrogen fluoride"], "series": [{"series": "A molecule breaks one of a surface atom's bonds (the proton's relay: none; the surface: α-cristobalite SiO₂(101) with 4.9 Si–H per nm²; the site: 1; the bond: to H; the atom's end groups: H; the atom's bonds to the solid: 3)", "what_changes": "the etchant", "here": "HF"}, {"series": "A molecule breaks one of a surface atom's bonds (the etchant: HF; the surface: α-cristobalite SiO₂(101) with 4.9 Si–H per nm²; the site: 1; the bond: to H; the atom's end groups: H; the atom's bonds to the solid: 3)", "what_changes": "the proton's relay", "here": "none"}, {"series": "A molecule breaks one of a surface atom's bonds (the etchant: HF; the proton's relay: none; the atom's end groups: H; the atom's bonds to the solid: 3; the kind of bond: an end group's)", "what_changes": "the surface and its site", "here": "α-cristobalite SiO₂(101) with 4.9 Si–H per nm²; site 1; (*O)₃SiH; bond to H"}], "method": {"slab": "The slab was cut from the bulk crystal, with two sheets of tetrahedra. Its lowest layers are held at the bulk's places, and their cut bonds are capped with H. Its top was annealed with the learned potential PET-MAD-S 1.6, and r²SCAN+rVV10 then chose among several forms. For this record DFT relaxed all but the 40 held atoms of the slab's 104 (Si₃₂H₁₆O₅₆), in a periodic cell of 12.86 by 12.86 Å at 99° (1.63 nm²) that is 22.5 Å high. The cell's sides and the held atoms' places were set beforehand, with our DFT code, another plane-wave PAW code.", "dft": "Plane-wave PAW DFT in VASP 6.6.1, with a cutoff of 500 eV, the Γ point alone, Gaussian smearing of 0.01 eV and a dipole correction. Each gas is one molecule in a box, at the same cutoff. The PAW datasets are VASP's F_GW_new, H_GW, O_GW_new and Si, whose projectors are applied in real space on slabs. Structures were converged on r²SCAN+rVV10's own forces, to 0.03 eV/Å unless a doubt says otherwise, by our optimiser, in which a learned potential only chooses the next point. Each energy is then a single point from a fresh start, with its total moment held at a whole number. Where a closed shell on a slab had orbitals that polarise easily, or a narrow gap, a start with opposed moments was tried too, and a triplet if that won, if the gap was narrow or, in r²SCAN+rVV10, if one atom had filled and empty levels close together. A molecule with a small gap was tried at other total moments. Other methods began from r²SCAN+rVV10's moments, and on a slab kept an open shell's total. The lowest state is given, and that search can miss a lower one. The values in HSE06-D3(BJ), rev-vdW-DF2 and RPBE are such single points on r²SCAN+rVV10's structures, and not those methods' own minima or saddles. RPBE has no dispersion term, so can put a state that dispersion binds, as it does a large adsorbed molecule, far too high. Short launches in RPBE start each run, seed its spins, and print the charges of r²SCAN+rVV10's orbitals, which they then hold still. Their energies and forces, of which VASP can warn, aren't used. HSE06's exact exchange is on VASP's coarser grid (PRECFOCK = Fast), which by an estimate puts about 1% of such cases off by 0.02 to 0.05 eV, or over 10% of a small value.", "search": "Paths were searched with the potential PET-MAD (PET-MAD-S 1.6, learned from r²SCAN without spin), with D3(BJ) added. From 1 choice of reacting atoms it relaxed 112 poses with the bonds half made, tried to climb from 16 of them to saddles, and drove the bonds from 10 other starts, and found 26 paths, repeats included. 5 of the lowest paths were then tried in DFT. The record gives one that runs downhill from the gas if there is one, and otherwise the lowest, preferring those without side reactions. Each saddle has a negative curvature in DFT, and was followed down on both sides. A lower path, or another reaction altogether, may exist. Any barrier between the gas and the path's start wasn't searched for in DFT. Beside those counts, a second search from 37 new starts, with another learned potential, offered DFT two further paths. The path that is given came from it. The lowest product was also sought by a second search, from new starts.", "clusters": "A value “on a cluster” is the slab's in HSE06-D3(BJ), plus the named method's less HSE06-D3(BJ)'s on H5FO3Si, which is cut from each structure around the reacting atoms, with H on its 3 cut bonds. A gas is its own cluster. Those runs are PySCF's, all-electron and scalar-relativistic (X2C), with density fitting and no counterpoise correction. The functionals are in x2c-TZVPPall with added diffuse functions, and the VV10 and rVV10 terms are evaluated on densities that were converged without them. CCSD(T) is on restricted Hartree–Fock orbitals in x2c-TZVPPall, with a frozen core, and without the empty natural orbitals that MP2 and HSE06 hardly fill. MP2 adds those orbitals and the step to x2c-QZVPPall with diffuse functions, without extrapolating. Whatever the cluster leaves out, such as most of a molecule's binding by dispersion, stays the hybrid's. As a test of the cut, the change from r²SCAN+rVV10 to HSE06-D3(BJ) in the barrier differs by 0.04 eV between cluster and slab, or 3% of that value. In six steps of deposition, ωB97M-V's values on a cluster lay a mean 0.07 eV (6%) from its values on the whole slab in our DFT code, mostly binding more, and 0.19 eV (25%) for one adsorption.", "zero_point_terms": "They are harmonic, from the vibrations of 7 atoms at and around the reacting bonds, with all the others held. DFT's are from central differences of 0.03 Å, which soften the turning of an X–H, so that a free H₂'s or HF's reads up to about 200i cm⁻¹. "}, "known_errors": ["Where 17 saddles from the same search were set against experiments, mostly for small molecules on silicon and metals, r²SCAN+rVV10's energy from the gas was off by 0.38 eV on average (70% of their mean size), and too low in 16. Against seven measured activation energies of eliminations from silanes, halodisilanes and germanes in the gas, r²SCAN+rVV10 with zero-point terms was off by 0.18 eV on average (8%), and missed our mark on the changes between like reactions (0.28 eV off, or about 100% of their mean size). On those molecules ωB97M-V (7%) and CCSD(T) (5%) met our marks. The highest step of one atom's removal didn't predict the measured activation energies of eight whole etches of Si and SiO₂, and missed our mark. Three of those, all by halogens or their atoms, had a stage for which no path to a stable product was found, and the other five were off by 0.8 eV on average (about 80%). These checks, and any counts of repeated searches, are from calculations in our DFT code, another code. The quickest 26 of 28 steps that were searched afresh in both codes had the same sort of outcome, though in one a search found only a part of the path. Their r²SCAN+rVV10 barriers and other energies differed by a mean 0.018 eV (under 2%), and by at most 0.05 eV but for two reaction energies (0.13 and 0.28 eV), whose searches probably found different products. The other 2 weren't compared.", "In a random 44 steps with a whole barrier, a harder search from another seed moved that by a mean 0.04 eV (3%), and lowered no highest saddle by over 0.05 eV, but in two it found only a barrier 0.3 or 0.5 eV (5 or 48%) higher. Of eight with a partial or stray path, it lowered one by 1.05 eV (75% of those barriers' mean). Of 11 with no barrier, it gave a saddle in one. ", "Energies are electronic ones, extrapolated to no smearing, with no zero-point, thermal or entropy terms and no spin–orbit coupling. They hold for this slab and coverage, and the slab's size wasn't varied for this case."], "reacting_bonds": {"mechanism_searched": "The reacting Si atom gains F, and the H atom from which it parts gains H.", "site_and_mechanism": "directly", "bonds_to_form": ["Si81–F105", "H101–H106"], "bonds_to_break": ["F105–H106", "Si81–H101"]}, "outcome": "One saddle was found on the path.", "values": [{"quantity": "barrier", "definition": "The energy of the saddle less that of the adsorbed complex. The path itself starts 0.23 eV above the latter, and no barrier between those two was calculated.", "eV": {"r²SCAN+rVV10": 1.48, "CCSD(T) on a cluster": 1.74, "HSE06-D3(BJ)": 1.59, "rev-vdW-DF2": 1.48, "RPBE": 1.57, "ωB97M-V on a cluster": 1.61}, "agreement": "The slab's 3 methods with dispersion span 0.11 eV, or 7% of r²SCAN+rVV10's value.", "zero_point_term_to_add_eV": {"r²SCAN+rVV10": -0.09}}, {"quantity": "saddle's energy from the gas", "definition": "The energy of the saddle less that of the reactants apart. It's negative where the saddle lies below the gas's level.", "eV": {"r²SCAN+rVV10": 1.13, "CCSD(T) on a cluster": 1.51, "HSE06-D3(BJ)": 1.32, "rev-vdW-DF2": 1.19, "RPBE": 1.53, "ωB97M-V on a cluster": 1.37}, "agreement": "The slab's 3 methods with dispersion agree on the sign, and span 0.19 eV, or 17% of r²SCAN+rVV10's value. RPBE, without dispersion, has the same sign as r²SCAN+rVV10.", "zero_point_term_to_add_eV": {"r²SCAN+rVV10": -0.02}}, {"quantity": "reverse barrier", "definition": "The energy of the saddle less that of the path's end.", "eV": {"r²SCAN+rVV10": 2.7, "CCSD(T) on a cluster": 3.02, "HSE06-D3(BJ)": 2.73, "rev-vdW-DF2": 2.62, "RPBE": 2.73, "ωB97M-V on a cluster": 2.85}, "agreement": "The slab's 3 methods with dispersion span 0.11 eV, or 4% of r²SCAN+rVV10's value.", "zero_point_term_to_add_eV": {"r²SCAN+rVV10": 0.07}}, {"quantity": "adsorption energy", "definition": "The energy of the adsorbed complex less that of the reactants apart. It's negative where the gas binds, before it reacts. Only places near the reacting sites were searched.", "eV": {"r²SCAN+rVV10": -0.35, "CCSD(T) on a cluster": -0.23, "HSE06-D3(BJ)": -0.26, "rev-vdW-DF2": -0.29, "RPBE": -0.03, "ωB97M-V on a cluster": -0.25}, "agreement": "The slab's 3 methods with dispersion agree on the sign, and span 0.09 eV, or 26% of r²SCAN+rVV10's value.", "zero_point_term_to_add_eV": {"r²SCAN+rVV10": 0.07}}, {"quantity": "reaction energy", "definition": "The energy of the products apart less that of the reactants apart. It's negative where the step releases energy. The surface after was relaxed from this path's end, and may not be in its lowest form.", "eV": {"r²SCAN+rVV10": -1.5, "CCSD(T) on a cluster": -1.44, "HSE06-D3(BJ)": -1.33, "rev-vdW-DF2": -1.37, "RPBE": -1.24, "ωB97M-V on a cluster": -1.41}, "agreement": "The slab's 3 methods with dispersion agree on the sign, and span 0.17 eV, or 11% of r²SCAN+rVV10's value. RPBE, without dispersion, has the same sign as r²SCAN+rVV10.", "zero_point_term_to_add_eV": {"r²SCAN+rVV10": -0.14}}, {"quantity": "reaction energy before anything leaves", "definition": "The energy of the path's end less that of the reactants apart.", "eV": {"r²SCAN+rVV10": -1.57, "CCSD(T) on a cluster": -1.51, "HSE06-D3(BJ)": -1.4, "rev-vdW-DF2": -1.44, "RPBE": -1.2, "ωB97M-V on a cluster": -1.49}, "agreement": "The slab's 3 methods with dispersion agree on the sign, and span 0.17 eV, or 11% of r²SCAN+rVV10's value. RPBE, without dispersion, has the same sign as r²SCAN+rVV10.", "zero_point_term_to_add_eV": {"r²SCAN+rVV10": -0.09}}, {"quantity": "desorption energy of what leaves", "definition": "The energy of the products apart less that of the path's end. It includes the surface's relaxation afterwards, and no barrier to it was searched for.", "eV": {"r²SCAN+rVV10": 0.06, "CCSD(T) on a cluster": 0.07, "HSE06-D3(BJ)": 0.08, "rev-vdW-DF2": 0.06, "RPBE": -0.04, "ωB97M-V on a cluster": 0.07}, "agreement": "The slab's 3 methods with dispersion agree on the sign, and span 0.02 eV. RPBE, without dispersion, has the opposite sign to r²SCAN+rVV10.", "zero_point_term_to_add_eV": {"r²SCAN+rVV10": -0.04}}], "rate_constants": {"about": "log₁₀ of rates in s⁻¹ over one saddle at one site, by harmonic transition-state theory. Each takes its method's energies, and r²SCAN+rVV10's quantum vibrations of the atoms that the zero-point terms cover, with those under 50 cm⁻¹ raised to that. The spread is that of the methods with dispersion. It isn't the whole error, since tunnelling, other paths, anharmonic motion and the other atoms' entropy are left out. None is given where a barrier is too low for the theory, or from a molecule that the method binds by under 3kT. They haven't been checked against measurements, and aren't rates of growth or etching.", "tables": [{"of": "From the gas over the saddle. It's for a free site and an ideal gas at 1 Torr, and holds while adsorbed molecules mostly desorb again. None is given where they would mostly fill the site.", "rates": [{"celsius": 25, "log10_per_second": {"r²SCAN+rVV10": -15.6, "CCSD(T) on a cluster": -22.1, "HSE06-D3(BJ)": -18.9, "rev-vdW-DF2": -16.6, "RPBE": -22.4, "ωB97M-V on a cluster": -19.6}, "spread_in_decades": 6.5}, {"celsius": 250, "log10_per_second": {"r²SCAN+rVV10": -7.6, "CCSD(T) on a cluster": -11.3, "HSE06-D3(BJ)": -9.5, "rev-vdW-DF2": -8.2, "RPBE": -11.5, "ωB97M-V on a cluster": -9.9}, "spread_in_decades": 3.7}, {"celsius": 600, "log10_per_second": {"r²SCAN+rVV10": -3.3, "CCSD(T) on a cluster": -5.5, "HSE06-D3(BJ)": -4.4, "rev-vdW-DF2": -3.7, "RPBE": -5.7, "ωB97M-V on a cluster": -4.7}, "spread_in_decades": 2.2}]}, {"of": "From the adsorbed complex over the saddle. The molecule can desorb instead, so this doesn't rank gases by how readily they react.", "rates": [{"celsius": 25, "log10_per_second": {"r²SCAN+rVV10": -11.4, "CCSD(T) on a cluster": -15.9, "HSE06-D3(BJ)": -13.3, "rev-vdW-DF2": -11.5, "RPBE": null, "ωB97M-V on a cluster": -13.7}, "spread_in_decades": 4.5}, {"celsius": 250, "log10_per_second": {"r²SCAN+rVV10": -1.3, "CCSD(T) on a cluster": -3.9, "HSE06-D3(BJ)": -2.4, "rev-vdW-DF2": -1.3, "RPBE": null, "ωB97M-V on a cluster": -2.6}, "spread_in_decades": 2.6}, {"celsius": 600, "log10_per_second": {"r²SCAN+rVV10": 4.0, "CCSD(T) on a cluster": null, "HSE06-D3(BJ)": null, "rev-vdW-DF2": 4.0, "RPBE": null, "ωB97M-V on a cluster": null}}]}]}, "notes": ["A separate search over sites and conformers found no product of this equation alone that lies more than 0.05 eV below this path's."], "states": {"about": "All of these are r²SCAN+rVV10's, unless a key names another method. An atom's number is its place in the cell, and a bonded neighbour is any atom within about 1.3 times the sum of the covalent radii, which at a saddle can be a mere contact. Energies count from the surface before the step, with any arriving gas far away. An imaginary wavenumber is from DFT's curvature along a direction that the optimiser's model gave, so its size is roughly a lower limit. Stiff vibrations are the harmonic ones above 1300 cm⁻¹, of the atoms around the reacting bonds alone. A slab's gap and edges are those of the whole thin slab at its k-points, surface states and underside included, so they aren't the material's own. Where a molecule has no bound empty level, its LUMO is a state of its box. The dipole is the whole cell's, and is positive where its positive end is on top. Bader's charges are from VASP's smooth valence density, in basins that critic2 found, and in tests lay up to 0.23 e from those of our DFT code (about 6% of Si's, and 10% of H's). ", "in_order": [{"state": "the surface before the step", "is": "a minimum", "lengths_Å": {"Si81–H101": 1.47}, "stiff_vibrations_per_cm": [2307], "bonded_neighbours_Å": {"Si81": "H101 1.47, O85 1.62, O78 1.62, O57 1.63", "H101": "Si81 1.47"}, "bader_charges_e": {"Si81": 3.11, "H101": -0.65}, "gap_eV": {"r²SCAN+rVV10": 7.39, "HSE06-D3(BJ)": 8.43}, "band_edges_from_the_vacuum_eV": {"r²SCAN+rVV10": {"highest_filled": -8.13, "lowest_empty": -0.74}, "HSE06-D3(BJ)": {"highest_filled": -8.94, "lowest_empty": -0.51}}, "dipole_e_Å": 0.07}, {"state": "the arriving gas", "is": "a molecule of HF", "lengths_Å": {"F105–H106": 0.92}, "stiff_vibrations_per_cm": [4055], "bonded_neighbours_Å": {"F105": "H106 0.92", "H106": "F105 0.92"}, "bader_charges_e": {"F105": -0.77, "H106": 0.77}, "homo_lumo_gap_eV": {"r²SCAN+rVV10": 9.72, "HSE06-D3(BJ)": 10.73}}, {"state": "the adsorbed complex", "is": "a minimum off the path, the lowest that was found with the gas whole, which may lie at another site", "energy_eV": -0.35, "lengths_Å": {"F105–H106": 0.94, "H106–O85": 1.81, "H106–Si61": 2.73}, "stiff_vibrations_per_cm": [2311, 3687], "bonded_neighbours_Å": {"Si61": "O65 1.61, O45 1.61, O72 1.61, O85 1.64", "O85": "Si61 1.64, Si81 1.64", "F105": "H106 0.94", "H106": "F105 0.94"}, "bader_charges_e": {"Si61": 3.25, "O85": -1.62, "F105": -0.8, "H106": 0.76, "sum over the atoms from the gas": -0.03}, "gap_eV": {"r²SCAN+rVV10": 7.36, "HSE06-D3(BJ)": 8.49}, "dipole_e_Å": -0.12}, {"state": "the path's start", "is": "a minimum", "energy_eV": -0.12, "lengths_Å": {"Si81–F105": 3.77, "H101–H106": 1.71, "F105–H106": 0.93, "Si81–H101": 1.48}}, {"state": "the saddle", "is": "a saddle", "energy_eV": 1.13, "lengths_Å": {"Si81–F105": 1.98, "H101–H106": 0.96, "F105–H106": 1.2, "Si81–H101": 1.67}, "angles_deg": {"H106–F105–Si81": 63, "H101–Si81–F105": 69, "F105–H106–H101": 148, "Si81–H101–H106": 80}, "imaginary_wavenumber_per_cm": 875, "stiff_vibrations_per_cm": [1833, 2191], "bonded_neighbours_Å": {"Si81": "O57 1.61, O78 1.61, O85 1.63, H101 1.67, H106 1.78, F105 1.98", "H101": "H106 0.96, Si81 1.67", "F105": "H106 1.20, Si81 1.98", "H106": "H101 0.96, F105 1.20, Si81 1.78"}, "bader_charges_e": {"Si81": 3.21, "H101": -0.49, "F105": -0.78, "H106": 0.47}, "gap_eV": {"r²SCAN+rVV10": 7.32, "HSE06-D3(BJ)": 8.27}, "dipole_e_Å": 0.18}, {"state": "the path's end", "is": "a minimum", "energy_eV": -1.57, "lengths_Å": {"Si81–F105": 1.58, "H101–H106": 0.75, "F105–H106": 3.32, "Si81–H101": 3.46}, "stiff_vibrations_per_cm": [4339], "bonded_neighbours_Å": {"Si81": "F105 1.58, O85 1.61, O78 1.61, O57 1.61", "H101": "H106 0.75", "F105": "Si81 1.58", "H106": "H101 0.75"}, "bader_charges_e": {"Si81": 3.26, "H101": 0.01, "F105": -0.84, "H106": -0.01}, "gap_eV": {"r²SCAN+rVV10": 7.36, "HSE06-D3(BJ)": 8.51}, "dipole_e_Å": -0.09}, {"state": "the surface after the step", "is": "a minimum", "lengths_Å": {"Si81–F105": 1.58}, "bonded_neighbours_Å": {"Si81": "F105 1.58, O85 1.61, O78 1.61, O57 1.61", "F105": "Si81 1.58"}, "bader_charges_e": {"Si81": 3.26, "F105": -0.84}, "gap_eV": {"r²SCAN+rVV10": 7.35, "HSE06-D3(BJ)": 8.49}, "band_edges_from_the_vacuum_eV": {"r²SCAN+rVV10": {"highest_filled": -8.3, "lowest_empty": -0.94}, "HSE06-D3(BJ)": {"highest_filled": -9.12, "lowest_empty": -0.63}}, "dipole_e_Å": -0.08}, {"state": "the leaving gas", "is": "a molecule of H₂", "lengths_Å": {"H101–H106": 0.74}, "stiff_vibrations_per_cm": [4376], "bonded_neighbours_Å": {"H101": "H106 0.74", "H106": "H101 0.74"}, "bader_charges_e": {"H101": -0.03, "H106": 0.03}, "homo_lumo_gap_eV": {"r²SCAN+rVV10": 10.86, "HSE06-D3(BJ)": 11.46}}]}, "structures": {"about": "Positions in Å of the reacting groups and the atoms that hold them, with the vacuum along +z. The minima and saddles are r²SCAN+rVV10's. The slab is periodic in its plane, so two bonded atoms may be printed a cell apart.", "the path's start": "O57 5.33 11.04 11.73; O78 3.83 13.08 12.41; Si81 5.16 12.25 12.79; O85 6.45 13.22 12.83; H101 5.00 11.72 14.16; F105 3.55 9.74 15.10; H106 4.09 10.45 14.83", "the saddle": "O57 5.44 11.13 11.73; O78 3.89 13.22 12.39; Si81 5.13 12.28 12.81; O85 6.46 13.23 12.84; H101 5.37 12.27 14.46; F105 3.92 11.00 13.70; H106 4.67 11.62 14.40", "the path's end": "O57 5.33 11.05 11.72; O78 3.85 13.10 12.39; Si81 5.17 12.26 12.78; O85 6.46 13.20 12.83; H101 4.63 15.19 14.54; F105 4.97 11.66 14.22; H106 5.08 14.87 15.04"}, "run_times": ["search for the step's paths with the learned potential PET-MAD and D3(BJ) (106 atoms): 1,479 s on 16 vCPUs (AMD EPYC).", "starts for a second search with the learned potential PET-MAD and D3(BJ) (106 atoms): 398 s on 8 vCPUs (AMD EPYC).", "searches for saddles and their ends with a learned potential, and not DFT (106 atoms): 59 s on one shared H100.", "single points on a second search's paths with the learned potential PET-MAD and D3(BJ) (106 atoms): 80 s on 4 vCPUs (AMD EPYC).", "search for the lowest product with the learned potential PET-MAD and D3(BJ) (106 atoms): 223 s on 16 vCPUs (AMD EPYC).", "first guesses at the step's saddles with the learned potential PET-MAD and D3(BJ) (106 atoms): 203 s on 16 vCPUs (AMD EPYC).", "relaxations with a learned potential, and not DFT (104 atoms): 19 s on one shared H100.", "checks of the proposed structures with the learned potential PET-MAD and D3(BJ) (106 atoms): 20 s on 8 vCPUs (AMD EPYC).", "single points of a molecule or a capped cluster in HSE06-D3(BJ), ωB97M-V, r²SCAN+rVV10, in a triple-zeta basis, in PySCF, 7 runs (2 to 10 atoms): 7 to 76 s each on 8 vCPUs (AMD EPYC, Intel Xeon).", "CCSD(T) of a molecule or a capped cluster in a triple-zeta basis, with MP2 in a quadruple-zeta one, in PySCF, 7 runs (2 to 10 atoms): 5 to 78 s each on 8 vCPUs (AMD EPYC, Intel Xeon)."]}